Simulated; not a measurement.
{"formula": "Y3GaN2", "space_group": "P6_3/mmc", "property": "relaxed structure and formation energy", "method": {"name": "r²SCAN", "program": "dft", "known_error": "On compounds other than oxides and halides in our tests, it missed measured formation enthalpies by 0.06 eV per atom and volumes by 1.6% on average. Its competing phases and elements may have used any of our builds. Put on one zero, their energies agreed within 0.13 meV per atom in nine of ten, but about one magnetic run in fifty ended in another state."}, "notes": ["A learned potential took the relaxation's first steps, and DFT finished it. No distortion of lower symmetry was looked for, except any that an order of spins or orbitals brings, so the crystal may be unstable against one.", "The hull is built from a list of measured and predicted phases of these elements, in the same method. Most of those were relaxed by a learned potential and then loosely by DFT, which in a few left the potential's cell as it was.", "In our tests the cohesive energies of 22 transition metals missed by 0.4 eV per atom on average, and a compound carries its elements' errors in proportion.", "The states at the Fermi level are averaged over about 0.1 eV.", "A label such as Y1 counts that element's sites, in the structure's order.", "The formation energy is relative to hcp Y (ferromagnetic in r²SCAN, unlike the real metal; the moments lower that metal by about 40 meV per Y atom), α-Ga and N₂ molecules.", "Our list of phases has no other structure of this formula, so none was compared."], "values": {"formation_energy_eV_per_atom": -1.444, "energy_above_hull_meV_per_atom": 117, "cohesive_energy_eV_per_atom": 5.57, "band_gap_eV": 0.0, "states_at_fermi_level_per_eV_per_atom": 0.33, "unenhanced_sommerfeld_coefficient_mJ_per_K2_per_mol_of_atoms": 0.77, "density_g_per_cm3": 5.59, "volume_Å3_per_atom": 18.04, "magnetic_order": "none", "dimensions_of_bonding": 3, "is_polar": false, "nearest_neighbours_Å": {"Y–N": 2.4, "Y–Ga": 3.12}, "neighbours": {"Y1": "6 N at 2.48 Å and 12 Y (6 at 3.41 and 6 at 3.49 Å) [YN₆ octahedron]", "Y2": "3 N at 2.40 Å, 3 Ga at 3.12 Å and 9 Y (3 at 3.41 and 6 at 3.49 Å)", "Ga": "6 Y at 3.12 Å", "N": "6 Y (3 at 2.40 and 3 at 2.48 Å) [NY₆ octahedron]"}, "shortest_distances_of_other_pairs_Å": {"Ga–Ga": 3.49}, "lowest_mixture_of_other_formulas": [{"formula": "YN", "space_group": "Fm-3m", "share_of_atoms": 0.667, "formation_energy_eV_per_atom": -1.959, "structure_is_from": "the Materials Project"}, {"formula": "YGa", "space_group": "Cmcm", "share_of_atoms": 0.333, "formation_energy_eV_per_atom": -0.764, "structure_is_from": "the Materials Project"}], "energy_above_that_mixture_meV_per_atom": 117}, "structure": {"cell": {"a": 3.491, "c": 20.504}, "sites": [["Y", "2a", 0, 0, 0], ["Y", "4f", "1/3", "2/3", 0.1339], ["Ga", "2b", 0, 0, 0.25], ["N", "4f", "1/3", "2/3", 0.5705]], "relaxed_in": "r²SCAN", "before_relaxation": {"source": "a calculated one from the Open Quantum Materials Database", "space_group": "P6_3/mmc", "cell": {"a": 3.485, "c": 20.583}, "sites": [["Y", "2a", 0, 0, 0], ["Y", "4f", "1/3", "2/3", 0.1337], ["Ga", "2b", 0, 0, 0.25], ["N", "4f", "1/3", "2/3", 0.5707]]}}, "notes_on_the_results": {"notes": ["Through its 6 N, Y1 shares edges with 12 Y, and corners with 6 Y (Y–N–Y 177°). Through its 3 N, Y2 shares edges with 3 Y, and corners with 9 Y (Y–N–Y 93 to 177°). That count leaves out Ga.", "No lower state came from starting with parallel spins."]}, "run_times": {"relaxation_and_ground_state": ["The learned potential PET-MAD, first guess at the structure, which DFT may not use (12 atoms): 8 s on 4 vCPUs (AMD EPYC).", "r²SCAN single point, 4 runs (12 atoms): from 10 s (200 k-points, light settings) to 18 s (98 k-points, spin-polarised) on 4 vCPUs, summing to 57 s.", "r²SCAN single point (12 atoms, 200 k-points, spin-polarised, light settings): 5 s on 16 vCPUs (AMD EPYC).", "r²SCAN relaxation (12 atoms, 242 k-points, 5 steps): 21 s on 4 vCPUs (Intel Xeon Platinum 8488C).", "r²SCAN single point with band energies (12 atoms, 242 k-points, bands at 135 k-points): 14 s on 16 vCPUs (AMD EPYC).", "Together these used 11 vCPU-minutes."]}}